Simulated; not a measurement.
{"layers_of": "chd", "formula": "C6H8", "series": "Only the coverage changes.", "abbreviations": {"chd": "1,3-cyclohexadiene, C6H8"}, "face": "RuAl(110)", "about": "Part of a network of reactions for the thermal atomic layer deposition of RuAl on itself. The slab was cut from the crystal at rev-vdW-DF2's lattice (a = 2.993 Å), and is 6.3 Å thick, with its lowest 50% of atoms held and Al and Ru outermost. In rev-vdW-DF2 its surface energy is 42% above that of the lowest face that was tried, (100), at chemical potentials midway between those of the film's equilibria with its two neighbouring solids. In rev-vdW-DF2's tests of this slab with Cl, CO and an adatom, a finer k-mesh than the energies' moved an energy of adsorption by up to 0.007 eV (0.4%), a wider cell (where the site was the same) by 0.01 eV (0.6%), and more held layers by 0.05 eV (2.7%), where the percentages are of those energies' mean size. The clean slab has no moment in rev-vdW-DF2, but r²SCAN+rVV10 has a magnetic state that is 1 meV an atom lower, which isn't used.", "method": "Plane-wave PAW DFT in our DFT code. rev-vdW-DF2 made the structures and vibrations, from starts that learned potentials proposed, and r²SCAN+rVV10, optB88-vdW and RPBE are single points on those structures. optB88-vdW is close kin to rev-vdW-DF2, so their agreement shows little. RPBE has no dispersion, so it binds large fragments too weakly, to the slab and to each other. A star marks what is adsorbed. Energies are electronic, with no zero-point energy unless they say so. PET-MAD ran with D3 dispersion. The slab is Al32Ru32, with its lowest 32 atoms held, in a cell of 1.01 nm² by 25 Å, with a dipole correction. Its k-mesh is 2×2 shifted for structures and 3×3 for energies, which are extrapolated from a Gaussian smearing of 0.2 eV. Each energy had a search for lower electronic states. rev-vdW-DF2's also tested for a magnet, and the other methods have spin only where it found one. Each layer is the lowest that was found with every copy whole and touching the slab, and with no atom of the slab over about 1.8 Å from its site. It has to repeat with the cell, so an order that doesn't fit is missed. Copies may not come within bonding distance, of about 1.25 single bonds, except by metal, Si or B atoms, or as bare P. Nothing here tests a layer against breaking up, or against a compound of the film. The cell holds only a few copies, and some counts can't pack evenly in it. So where the binding jumps, and by how much, depends on the cell as well as on the ligand. ", "known_errors": ["Against 9 binding energies of H, O and small molecules on Ru, Rh and Ir, derived from measurements, the mean absolute error was 0.33 eV (29% of the mean size) in rev-vdW-DF2, 0.49 (43%) in r²SCAN+rVV10, 0.33 (29%) in optB88-vdW and 0.29 (25%) in RPBE. In rev-vdW-DF2, all of them were too strong. RPBE's error is mostly that of NH₃ and two alkanes, which it binds too weakly or not at all. In rev-vdW-DF2, 7 differences between them of over 0.2 eV (0.61 on average) were 25% off, and 100% had the right sign. So rev-vdW-DF2 missed our pass mark (0.2 eV and 25%, with differences under 50% off and 85% right in sign). Trends between faces are barely tested. No measured case had a halogen, a precursor or a large ligand, or was on Mo or a compound.", "Against the 7 densest layers seen in vacuum on Ru and Rh, the mean absolute error was 0.10 of a layer (17% of the mean size) in rev-vdW-DF2, 0.14 (23%) in r²SCAN+rVV10, 0.10 (17%) in optB88-vdW and 0.08 (14%) in RPBE. Ours end where one more molecule binds by under 30 kT, partly at assumed temperatures, and Cl's and Br's were 56% and 31% too dense in rev-vdW-DF2, though slow sticking may limit the measured ones. Against 2 measured falls of binding with coverage on Ru, the mean absolute error was 0.18 eV (41% of the mean size) in rev-vdW-DF2, 0.15 (34%) in r²SCAN+rVV10, 0.18 (40%) in optB88-vdW and 0.07 (16%) in RPBE. So rev-vdW-DF2 met our pass mark (20% in the layers, and 0.2 eV and 50% in the falls). No measured case was of a large ligand, or on Mo or a compound.", "For 42 random fragments and faces, a search twice as long from another seed differed by 0.010 eV a copy on average over 216 counts (4% of their mean change with coverage), and 0.24 at worst, where no atom of the slab had moved by over 0.8 Å. Where one had, it was 0.037 eV a copy on average over 69 counts (11% of their mean change with coverage), and 0.23 at worst.", "In 54 random cases with no spin in the narrower cells, VASP's r²SCAN+rVV10 gave the changes in a copy's mean energy with coverage within 0.011 eV of this program's on average (2.4% of their mean size), and 0.05 eV at worst."], "search": "At each count the learned potential PET-MAD began 64 to 96 relaxations, of ordered and random arrangements and of changes to the lowest. Another learned potential also ranked the lowest, with short anneals. DFT relaxed up to 5 of each count, and a lower one may exist.", "reaction": "chd(g) → chd*", "how_to_read": "A further copy's energy is the mean for those added since the row before. Structures have z from the clean slab's highest atom, and leave out H. Distances between copies leave out H.", "clean_face_in_rev-vdW-DF2": {"sides_Å": [[10.37, 0.0], [-3.46, 9.77]], "repeats_of_its_smallest_cell": 8, "work_function_eV": 4.91, "highest_atoms_Å": "Al 6.91 6.11 -2.12; Al 1.73 6.11 -2.12; Al 5.18 3.67 -2.12; Al 8.64 1.22 -2.12; Al 0.00 3.67 -2.12; Al 3.46 1.22 -2.12; Al 3.46 8.55 -2.12; Al -1.73 8.55 -2.12; Ru 4.32 6.11 -2.13; Ru -0.86 6.11 -2.13; Ru 2.59 3.67 -2.13; Ru 6.05 1.22 -2.13; Ru 7.78 3.67 -2.13; Ru 0.86 1.22 -2.13; Ru 0.86 8.55 -2.13; Ru 6.05 8.55 -2.13; Al 5.18 7.33 0.00; Al 0.00 7.33 0.00; Al 3.46 4.89 0.00; Al 6.91 2.44 0.00; Al -1.72 4.88 0.00; Al 1.73 2.44 0.00; Al 5.18 0.00 0.00; Al 0.00 0.00 0.00; Ru 6.05 4.89 -0.03; Ru 0.87 4.89 -0.03; Ru 4.32 2.44 -0.03; Ru 7.78 0.00 -0.03; Ru -0.86 2.44 -0.03; Ru 2.59 0.00 -0.03; Ru 2.59 7.33 -0.03; Ru -2.59 7.33 -0.03"}, "layers": [{"copies": 1, "per_nm²": 1.0, "each_further_copy_eV": {"rev-vdW-DF2": -2.12, "r²SCAN+rVV10": -2.31, "optB88-vdW": -2.0, "RPBE": -0.72, "range": "1.59 eV, 89% of their mean size (0.31 eV without RPBE)", "signs": "agree"}, "in_rev-vdW-DF2": {"copies_by_their_bonds": {"C to 1 Ru (×4)": 1}, "bonds_to_the_slab_Å": {"C–Ru": "2.21 to 2.29"}, "mean_bader_charge_e": -0.46, "work_function_eV": 4.23, "largest_move_of_a_slab_atom_Å": 0.2, "structure_Å": "C 5.90 6.02 2.12; C 6.88 7.12 2.19; C 8.27 6.86 2.33; C 8.75 5.48 2.78; C 7.64 4.46 3.06; C 6.32 4.67 2.35"}}, {"copies": 2, "per_nm²": 2.0, "each_further_copy_eV": {"rev-vdW-DF2": -2.22, "r²SCAN+rVV10": -2.46, "optB88-vdW": -2.13, "RPBE": -0.45, "range": "2.01 eV, 111% of their mean size (0.33 eV without RPBE)", "signs": "agree"}, "mean_of_all_copies_eV": {"rev-vdW-DF2": -2.17, "r²SCAN+rVV10": -2.39, "optB88-vdW": -2.06, "RPBE": -0.59}, "in_rev-vdW-DF2": {"copies_by_their_bonds": {"C to 1 Ru (×4)": 2}, "bonds_to_the_slab_Å": {"C–Ru": "2.22 to 2.28"}, "to_the_nearest_other_copy_Å": "3.67", "mean_bader_charge_e": -0.5, "work_function_eV": 3.78, "largest_move_of_a_slab_atom_Å": 0.22, "structure_Å": "C 2.80 8.12 2.24; C 3.65 9.32 2.24; C 5.07 9.22 2.28; C 5.72 7.91 2.70; C 4.82 6.64 2.72; C 3.37 6.82 2.28; C 3.25 0.46 2.24; C 4.10 1.66 2.24; C 3.53 2.96 2.28; C 2.08 3.14 2.71; C 1.18 1.88 2.70; C 1.83 0.56 2.28"}}, {"copies": 3, "per_nm²": 3.0, "each_further_copy_eV": {"rev-vdW-DF2": -0.92, "r²SCAN+rVV10": -1.27, "optB88-vdW": -0.75, "RPBE": 1.26, "range": "2.53 eV, 241% of their mean size (0.52 eV without RPBE)", "signs": "differ, but only by RPBE's"}, "mean_of_all_copies_eV": {"rev-vdW-DF2": -1.76, "r²SCAN+rVV10": -2.02, "optB88-vdW": -1.63, "RPBE": 0.03}, "in_rev-vdW-DF2": {"copies_by_their_bonds": {"C to 1 Al and 1 Ru; C to 1 Ru (×3)": 1, "C to 1 Ru (×4)": 1, "C to 1 Al and 1 Ru (×2); C to 1 Ru (×2)": 1}, "bonds_to_the_slab_Å": {"C–Al": "2.39 to 2.52", "C–Ru": "2.15 to 2.32"}, "to_the_nearest_other_copy_Å": "3.25 to 3.26", "mean_bader_charge_e": -0.69, "work_function_eV": 3.6, "largest_move_of_a_slab_atom_Å": 0.26, "structure_Å": "C 2.42 8.11 2.14; C 3.06 9.43 2.03; C 4.44 9.62 2.39; C 5.02 8.52 3.24; C 4.63 7.09 2.84; C 3.20 6.95 2.32; C 3.43 0.67 2.20; C 4.20 1.93 2.20; C 3.56 3.20 2.18; C 2.09 3.29 2.54; C 1.34 1.96 2.79; C 2.01 0.70 2.27; C 9.12 6.85 1.93; C 7.74 6.50 2.06; C 7.31 5.09 1.94; C 8.25 4.07 2.62; C 9.56 4.72 3.05; C 10.13 5.70 2.00"}}, {"copies": 4, "per_nm²": 3.9, "each_further_copy_eV": {"rev-vdW-DF2": -0.06, "r²SCAN+rVV10": -0.25, "optB88-vdW": -0.1, "RPBE": 1.87, "range": "2.12 eV, 372% of their mean size (0.19 eV without RPBE)", "signs": "differ, but only by RPBE's"}, "mean_of_all_copies_eV": {"rev-vdW-DF2": -1.33, "r²SCAN+rVV10": -1.57, "optB88-vdW": -1.24, "RPBE": 0.49}, "in_rev-vdW-DF2": {"copies_by_their_bonds": {"C to 1 Al and 1 Ru; C to 1 Ru (×2); H to 1 Ru": 2, "C to 1 Al and 1 Ru (×2); C to 1 Ru (×2)": 1, "C to 1 Al and 1 Ru; C to 1 Ru (×3)": 1}, "bonds_to_the_slab_Å": {"C–Al": "2.30 to 2.52", "C–Ru": "2.20 to 2.38", "H–Ru": "1.90 to 1.91"}, "to_the_nearest_other_copy_Å": "3.14 to 3.19", "mean_bader_charge_e": -0.56, "work_function_eV": 3.46, "largest_move_of_a_slab_atom_Å": 0.23, "structure_Å": "C 9.25 2.00 2.28; C 8.98 0.59 1.97; C 7.71 0.08 2.39; C 6.90 0.97 3.31; C 7.83 1.72 4.27; C 8.79 2.52 3.44; C 4.11 1.96 2.26; C 3.80 0.55 1.98; C 2.50 0.10 2.40; C 1.72 1.06 3.28; C 2.66 1.79 4.25; C 3.67 2.52 3.41; C 2.89 6.17 1.99; C 2.20 4.88 1.90; C 0.86 4.77 2.39; C 0.54 5.81 3.46; C 0.83 7.23 3.00; C 2.18 7.35 2.32; C 8.08 6.31 2.01; C 7.49 4.98 1.87; C 6.17 4.73 2.38; C 5.76 5.73 3.45; C 5.93 7.17 3.00; C 7.27 7.42 2.32"}}], "denser_layers": "With 5 copies PET-MAD's relaxations left no such layer: two copies came within bonding distance (63 starts); a copy rose out of contact with the slab (1 start). DFT didn't try that count. So the last row is where the search ended, and a real layer may saturate before or after it.", "whether_the_methods_agree_on_further_copies": {"margin_eV": 0.05, "on_each_member's_sign": {"agree": 2, "disagree": 2}, "on_each_pair's_order": {"agree": 5, "disagree": 1}}, "run_times": ["a search for a fragment's layers with the learned potential PET-MAD (134 atoms): 2,975 s on 16 vCPUs (Intel Xeon).", "anneals by molecular dynamics, and relaxations with a learned potential, and not DFT, 4 runs (78 to 120 atoms): 100 to 124 s each on one shared H100.", "relaxations with a learned potential, and not DFT, 4 runs (78 to 120 atoms): 2 s each on one shared H100.", "rev-vdW-DF2 relaxation of a slab in our DFT code, 19 runs (64 to 120 atoms): 22 to 357 s each on 16 vCPUs (AMD EPYC, Intel Xeon).", "rev-vdW-DF2 single point on a slab in our DFT code, with a search for lower electronic states, 6 runs (64 to 120 atoms): 15 to 615 s each on 16 vCPUs (AMD EPYC, Intel Xeon).", "r²SCAN+rVV10 single point on a slab in our DFT code, with a search for lower electronic states, 5 runs (64 to 120 atoms): 100 to 389 s each on 16 vCPUs (AMD EPYC, Intel Xeon).", "optB88-vdW single point on a slab in our DFT code, with a search for lower electronic states, 5 runs (64 to 120 atoms): 29 to 110 s each on 16 vCPUs (AMD EPYC, Intel Xeon).", "RPBE single point on a slab in our DFT code, with a search for lower electronic states, 5 runs (64 to 120 atoms): 24 to 54 s each on 16 vCPUs (AMD EPYC, Intel Xeon)."]}